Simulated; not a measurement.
{"formula": "Ni4PtSe8", "space_group": "C2/m", "property": "band gap", "method": {"name": "HSE06, without phonons or spin–orbit coupling", "program": "dft", "known_error": "In our tests HSE06 left no gap in two magnets that are measured to have one of about 1 eV or more."}, "notes": ["The calculation keeps the crystal's symmetry, so it could miss a gap that needs orbitals or charges to order, or atoms to pair."], "caution": "Some of these results are doubtful; see the notes after them.", "structure": {"cell": {"a": 11.01, "b": 7.125, "c": 8.183, "beta": 130.76}, "sites": [["Ni", "4g", 0, 0.2668, 0], ["Ni", "4i", 0.2655, 0, 0.512], ["Pt", "2c", 0, 0, 0.5], ["Se", "4i", 0.0197, 0, 0.8311], ["Se", "4i", 0.4652, 0, 0.1699], ["Se", "8j", 0.2193, 0.251, 0.6725]], "relaxed_in": "r²SCAN", "starting_structure": "a calculated one from the Alexandria database"}, "values": {"band_gap_eV": 0.0, "sizes_of_the_largest_moments_within_atomic_spheres_μB": {"Ni": 1.05, "Se": 0.12}}, "ground_state": {"method": "r²SCAN", "program": "dft", "energy_above_hull_meV_per_atom": 82, "band_gap_eV": 0.0, "magnetic_order": "antiferromagnetic", "kind_of_order_is_decided_in_this_method": false}, "notes_on_the_results": {"notes": ["The moments change markedly in HSE06: one on Ni is 0.90 μB, against 0.00 μB in r²SCAN.", "HSE06's run for the gap ends with other moments than the ground state's: the net moment per formula unit goes from 0.00 to 0.98 μB and the moment on one Ni goes from 0.00 to 0.90 μB.", "The remaining notes are on the crystal's structure and ground state.", "The magnetic order is undecided, since the lowest states are too close to rank with confidence. DFT often gives a metal weak moments that the real one lacks, so this one's may not be real."]}, "run_times": {"this_property": ["HSE06 single point with band energies, 2 runs (13 atoms, 4×4×4 k-mesh, bands at 8 k-points, spin-polarised): 2.9 to 3.4 min each on 16 vCPUs (AMD EPYC).", "PBEsol+U single point, 6 runs (13 atoms, 12 k-points, spin-polarised): 37 to 57 s each on 4 vCPUs (Intel Xeon), summing to 4.8 min.", "PBEsol+U search for the lowest filling of the orbitals (13 atoms, 12 k-points, spin-polarised, light settings): 2.8 min on 4 vCPUs (AMD EPYC).", "Together these used 2.2 vCPU-hours."]}}